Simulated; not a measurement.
{"formula": "Cs2AgF4", "space_group": "Cmce", "property": "relaxed structure and ground state", "method": {"name": "r²SCANh", "program": "dft", "in_general": "The crystal is relaxed with density functional theory in a plane-wave PAW code, using r²SCANh, a hybrid of r²SCAN with a tenth of exact exchange, with spin. DFT starts from a learned potential's guess (PET-MAD or PET-OMat) where that lies near the starting structure, and from the starting structure too where the guess goes far. A few collinear magnetic orders are tried wherever a moment survives, and the relaxation keeps the starting symmetry unless such an order lowers it. All this is at 0 K, for perfectly ordered crystals, without zero-point energy, spin–orbit coupling, a Hubbard U or long-range dispersion forces. Here r²SCAN relaxes each crystal first and searches its magnetic orders. r²SCANh then relaxes it again on a coarser k-mesh, and its energy is corrected to the usual mesh by the change that r²SCAN shows between the two. That leaves an error of about 2 meV per atom in an insulator, and up to 20 in a metal. Where both functionals give a crystal no moments and a gap of over 0.15 eV, and r²SCAN shows that the coarser mesh displaces its structure, that is corrected in the same way.", "caveats": ["An early structure has it in I4/mmm. This is the accepted orthorhombic one, with long and short Ag–F bonds in each layer."]}, "values": {"volume_Å3_per_atom": 21.25, "density_g_per_cm3": 5.02, "formation_energy_eV_per_atom": -2.331, "band_gap_eV": 1.98, "least_direct_gap_eV": 2.49, "magnetic_order": "ferromagnetic", "net_spin_moment_μB_per_formula_unit": 1.0, "largest_atomic_spin_moment_μB": 0.59}, "structure": {"cell": {"a": 14.251, "b": 6.461, "c": 6.461}, "sites": [["Cs", "8d", 0.3572, 0, 0], ["Ag", "4a", 0, 0, 0], ["F", "8d", 0.1487, 0, 0], ["F", "8f", 0, 0.2283, 0.2283]], "relaxed_in": "r²SCANh", "starting_structure": "a calculated one from the Materials Project", "before_relaxation": {"space_group": "Cmce", "cell": {"a": 14.291, "b": 6.435, "c": 6.434}, "sites": [["Cs", "8d", 0.3566, 0, 0], ["Ag", "4a", 0, 0, 0], ["F", "8d", 0.1494, 0, 0], ["F", "8f", 0, 0.2325, 0.2307]]}}, "notes_on_the_results": {"notes": ["Relaxed Cs₂AgF₄: space group Cmce, 14 atoms in the primitive cell, 21.25 Å³ per atom, 5.02 g/cm³", "Neighbours: Cs has 9 F (1 at 2.97, 4 at 3.07 and 4 at 3.23 Å). Ag has 6 F (2 at 2.09, 2 at 2.12 and 2 at 2.48 Å) [AgF₆ octahedron, uneven bonds]. F1 has 1 Ag at 2.12 Å and 5 Cs (1 at 2.97 and 4 at 3.23 Å). F2 has 2 Ag at 2.09 and 2.48 Å (180° apart) and 4 Cs at 3.07 Å. The shortest Cs–Ag distance is 3.82 Å.", "DFT ends in this structure both from the starting structure and from a learned potential's guess.", "Formation energy: −2.331 eV per atom, from bcc Cs (space group Im-3m), fcc Ag (space group Fm-3m) and F₂ molecules.", "Magnetism: ferromagnetic, with a net moment of 1.00 μB per formula unit (μ₀M = 0.078 T). The pairs that F bridges at over 140° are Ag–F–Ag at 4.57 Å (180°). The moments within atomic spheres, whose radii are about 0.4 of each atom's shortest bond and so grow with it, are Ag 0.59, F1 0.10, F2 0.10 μB. r²SCAN searched the magnetic orders from nine collinear starts, and its best with opposed spins was then relaxed in r²SCANh too. In r²SCANh that lies 0.0 meV per Ag above parallel spins, which is too little to rank them. In r²SCAN itself, the best order with opposed spins lies 0.1 meV per Ag above parallel spins.", "r²SCAN had relaxed the crystal to 21.26 Å³ per atom.", "Band gap (r²SCANh): 1.98 eV, from the top of the valence bands at Γ in the majority spin to the bottom of the conduction bands at the zone-boundary point k = (1, 0, 0.5) in the other. The least direct gap within one spin is 2.49 eV, at a point near k = (0.05, 0.25, 0.15). On this structure r²SCAN's gap is 0.84 eV, and its least direct gap within one spin is 1.47 eV. Here k is in the reciprocal axes of the conventional cell."]}, "run_times": {"this_calculation": ["r²SCAN single point, 11 runs: from 9 s (14 atoms, 36 k-points, spin-polarised, light settings) to 30 s (28 atoms, 18 k-points, spin-polarised) on 4 vCPUs, summing to 3.5 min.", "r²SCAN single point, 9 runs (spin-polarised): from 10 s (28 atoms, 18 k-points, light settings) to 30 s (28 atoms, 64 k-points) on 16 vCPUs, summing to 2.3 min.", "r²SCAN relaxation, 2 runs (14 atoms, spin-polarised): 7 s (36 k-points, 2 steps) and 14 s (72 k-points, 8 steps) on 16 vCPUs (Intel Xeon).", "r²SCANh single point, 2 runs (14 atoms, 36 k-points, spin-polarised): 18 to 46 s each on 16 vCPUs.", "r²SCANh single point (28 atoms, 18 k-points, spin-polarised): 64 s on 32 vCPUs (Intel Xeon).", "PBEsol+U single point, 4 runs (spin-polarised): from 6 s (14 atoms, 15 k-points) to 19 s (28 atoms, 9 k-points) on 4 vCPUs, summing to 51 s.", "PBEsol+U search for the lowest filling of the orbitals, 2 runs (spin-polarised, light settings): 39 s (28 atoms, 9 k-points) and 49 s (14 atoms, 15 k-points) on 4 vCPUs (Intel Xeon).", "r²SCANh single point (14 atoms, 36 k-points, spin-polarised): 1.7 min on 16 vCPUs (AMD EPYC).", "r²SCANh single point (28 atoms, 18 k-points, spin-polarised): 9.7 min on 32 vCPUs (Intel Xeon).", "r²SCANh relaxation (14 atoms, 36 k-points, spin-polarised, 4 steps): 88 s on 16 vCPUs (Intel Xeon).", "r²SCANh relaxation (28 atoms, 18 k-points, spin-polarised, 5 steps): 2.8 min on 32 vCPUs (Intel Xeon).", "r²SCAN single point with band energies, 3 runs (14 atoms, 128 k-points, spin-polarised): from 10 s (bands at 36 k-points) to 16 s (bands at 97 k-points) on 16 vCPUs, summing to 39 s.", "r²SCANh single point with band energies (14 atoms, 36 k-points, bands at 4 k-points, spin-polarised): 55 s on 16 vCPUs (Intel Xeon).", "Together these used 9.8 vCPU-hours."]}}